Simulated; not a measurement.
{"material": "P4/mmm PdHg(110) on P4/mcc NbTe₄(100)", "family": "joints between two conductors", "design": {"substrate": "NbTe4", "film": "PdHg", "fit": 1}, "method": "One abrupt interface between two stoichiometric slabs in vacuum, at 0 K, with the film strained to the substrate. Indices are on the axes of each space group's standard setting. Each crystal was relaxed beforehand in r²SCAN+rVV10 in VASP. The learned potential PET-MAD ranked its faces and endings, and with D3 chose the arrangement, and but for magnetic metals and some other magnets set the film's thinning and inner displacements and each slab's far face, which DFT holds as they are. r²SCAN+rVV10 in our DFT code (PAW, 480 eV, dipole correction) relaxed up to 6 Å on each side of the interface, and the same atoms of each slab alone, for up to three pairs of endings. The values are those of the pair with the highest work of separation less the cost of its two cuts, which is the potential's less what the bare slabs gain in DFT.", "check_against_measurements": {"summary": "The works were compared with published values for 30 pairs. The 6 pairs of solid elements, whose values rest on estimated surface energies, were 0.27 J/m² off (root mean square), but the 24 of a metal on a carbide, nitride or boride, mostly measured as liquid drops and then raised by 28% (the median by which the solid metals' calculated surface energies exceed their liquids' measured surface tensions), were 1.3 J/m² too high on average, and their differences hardly beat predicting none (1.15 against 1.26 J/m²). The work functions of 41 faces, nearly all of elements, were 0.31 eV off, and 0.11 eV too low on average. Works between other compounds, and the distance, are unchecked. About a fifth of the library was added after this comparison: most of its magnets, ordered alloys and semimetals, every crystal of over 24 atoms, and those with Pr, Nd or a noble gas.", "properties": {"work of separation": {"bar": "missed, with an error in a change of 1.18 J/m², against a bar of 0.45 and 1.44 for predicting no change", "least_change_taken_as_resolved": "1.45 J/m²"}, "contact potential": {"bar": "missed, with an error in a change of 0.41 eV, against a bar of 0.30 and 0.82 for predicting no change", "least_change_taken_as_resolved": "0.45 eV"}}}, "warnings": ["Nothing tests how far the two crystals would react in time, or whether this interface could be grown. Other faces, endings or oxygen contents can give very different values."], "substrate": {"formula": "NbTe4", "space_group": "P4/mcc", "lattice_lengths_A": [6.55, 6.55, 6.895], "face": "(100)", "cells_in_the_ending": 1, "outer_planes_before_relaxing": "Te₂, Te₂ at 1.2 Å, Nb₂ at 2.1 Å", "on_the_relaxed_bare_face": "each element's outermost atom lies at a depth of 0.0 Å for Te and 2.2 Å for Nb", "bare_work_function_eV": 4.87}, "film": {"formula": "PdHg", "space_group": "P4/mmm", "lattice_lengths_A": [3.03, 3.03, 3.791], "face": "(110)", "cells_in_the_ending": 1, "outer_planes_before_relaxing": "PdHg, PdHg at 2.1 Å", "on_the_relaxed_bare_face": "each element's outermost atom lies at a depth of 0.0 Å for Hg and 0.3 Å for Pd", "note": "The lattice lengths are the unstrained crystal's, and the bare levels the strained film's.", "bare_work_function_eV": 4.45}, "fit": "8 cells of PdHg(110) on 3 of NbTe₄(100), with [2-21] along [011], in 135.5 Å² and 156 atoms; the film is strained by +4.9% and −0.6% in the plane and −2.6% along its normal", "values": {"work_of_separation_J_per_m2": 1.0, "shortest_distance_across_A": 2.7, "contact_potential_eV": -0.42}, "standard_errors": {}, "definitions": {"work_of_separation_J_per_m2": "The energy to part the interface into two relaxed slabs, with the film still strained.", "shortest_distance_across_A": "The shortest distance between an atom of the substrate and one of the film.", "contact_potential_eV": "The film's work function less the substrate's, on the bare faces that join."}, "search": ["the learned potential PET-MAD, with D3's dispersion, relaxed 32 placings, and has a work of separation of 0.99 J/m² for this one", "NbTe₄ ends, before relaxing and in one cell of its face, in Te₂, Te₂ at 1.2 Å, Nb₂ at 2.1 Å", "PdHg ends, before relaxing and in one cell of its face, in PdHg, PdHg at 2.1 Å", "PdHg's (110) is (100) on the fcc-like axes that are often used for it"], "other_endings": [], "bonding": "shortest distance across 2.70 Å (Pd–Te, the film's atom first); contacts within 1.17 times their covalent radii and 0.7 Å of both atoms' shortest: Pd–Te 5.9 per nm² at 2.70–2.88 Å, Hg–Te 5.9 per nm² at 2.86–3.11 Å", "structure": {"cell_A": [[6.55, 6.895, 0.0], [-13.099, 6.895, 0.0], [0.0, 0.0, 38.4]], "symbols": "Te Te Te Te Nb Nb Te Te Te Te Te Te Te Te Nb Nb Te Te Te Te Te Te Te Te Nb Nb Te Te Te Te Te Te Te Te Nb Nb Te Te Te Te Te Te Te Te Nb Nb Te Te Te Te Te Te Te Te Nb Nb Te Te Te Te Pd Hg Pd Hg Pd Hg Pd Hg Pd Hg Pd Hg Pd Hg Pd Hg Pd Hg Pd Hg Pd Hg Pd Hg Pd Hg Pd Hg Pd Hg Pd Hg Pd Hg Pd Hg Pd Hg Pd Hg Pd Hg Pd Hg Pd Hg Pd Hg Pd Hg Pd Hg Pd Hg Pd Hg Pd Hg Pd Hg Pd Hg Pd Hg Pd Hg Pd Hg Pd Hg Pd Hg Pd Hg Pd Hg Pd Hg Pd Hg Pd Hg Pd Hg Pd Hg Pd Hg Pd Hg Pd Hg Pd Hg Pd Hg", "substrate_atoms": 60, "positions_from_the_learned_potential_A": [[-0.64, 6.89, 7.44], [-5.92, 10.35, 7.44], [-4.49, 6.89, 8.53], [-2.07, 10.35, 8.52], [-6.55, 12.07, 9.66], [-6.55, 8.63, 9.65], [-2.15, 6.9, 10.52], [-4.4, 10.35, 10.52], [-5.52, 6.9, 11.76], [-1.03, 10.34, 11.76], [-0.93, 6.91, 13.92], [-5.61, 10.32, 13.91], [-4.39, 6.9, 15.17], [-2.15, 10.32, 15.17], [-6.56, 12.04, 16.02], [-6.59, 8.61, 16.03], [-2.09, 6.91, 17.09], [-4.44, 10.32, 17.09], [-5.94, 6.9, 18.26], [-0.59, 10.33, 18.26], [-7.19, 6.89, 7.44], [0.63, 3.45, 7.44], [-11.04, 6.89, 8.53], [-8.61, 10.35, 8.52], [-0.0, 5.18, 9.66], [-0.0, 1.73, 9.65], [-8.7, 6.9, 10.52], [2.15, 3.45, 10.52], [-12.07, 6.9, 11.76], [-7.58, 10.34, 11.76], [-7.5, 6.88, 13.91], [0.95, 3.44, 13.88], [-10.98, 6.86, 15.1], [-8.72, 10.33, 15.07], [0.03, 5.19, 16.03], [0.01, 1.72, 16.0], [-8.72, 6.86, 17.03], [2.12, 3.42, 17.0], [-12.3, 6.88, 18.28], [-7.49, 10.33, 18.14], [5.91, 6.89, 7.44], [-5.92, 3.45, 7.44], [2.06, 6.89, 8.53], [-2.07, 3.45, 8.52], [-6.55, 5.18, 9.66], [-0.0, 8.63, 9.65], [4.4, 6.9, 10.52], [-4.4, 3.45, 10.52], [1.03, 6.9, 11.76], [-1.03, 3.45, 11.76], [5.6, 6.89, 13.88], [-5.6, 3.46, 13.9], [2.18, 6.9, 15.07], [-2.11, 3.46, 15.11], [-6.54, 5.17, 16.04], [0.05, 8.62, 16.03], [4.45, 6.9, 17.0], [-4.36, 3.48, 17.03], [0.96, 6.9, 18.15], [-0.78, 3.45, 18.29], [-6.94, 11.21, 30.63], [3.29, 5.17, 30.96], [-8.99, 10.35, 28.71], [5.33, 6.03, 28.67], [-6.95, 11.2, 26.61], [3.28, 5.17, 26.62], [-8.98, 10.35, 24.56], [5.32, 6.05, 24.54], [-6.95, 11.26, 22.48], [3.29, 5.17, 22.49], [-8.95, 10.39, 20.43], [5.15, 6.11, 20.28], [4.52, 7.76, 30.63], [1.65, 8.62, 30.96], [2.47, 6.9, 28.71], [-2.85, 2.59, 28.67], [4.51, 7.75, 26.61], [1.65, 8.62, 26.62], [2.45, 6.89, 24.56], [-2.88, 2.58, 24.54], [4.45, 7.78, 22.45], [1.6, 8.57, 22.48], [2.43, 6.85, 20.43], [-2.98, 2.49, 20.21], [2.06, 2.59, 30.63], [-0.81, 3.45, 30.96], [0.02, 1.73, 28.71], [1.24, 4.31, 28.67], [2.05, 2.58, 26.61], [-0.81, 3.44, 26.62], [0.01, 1.73, 24.57], [1.25, 4.29, 24.54], [2.12, 2.57, 22.46], [-0.77, 3.37, 22.47], [0.04, 1.72, 20.38], [1.43, 4.23, 20.27], [-1.21, 9.48, 30.63], [-4.08, 10.34, 30.96], [-3.26, 8.62, 28.71], [-2.03, 11.21, 28.67], [-1.22, 9.48, 26.61], [-4.08, 10.34, 26.62], [-3.27, 8.62, 24.54], [-2.03, 11.22, 24.52], [-1.24, 9.52, 22.44], [-4.1, 10.4, 22.49], [-3.27, 8.62, 20.54], [-2.41, 11.39, 20.21], [-3.67, 4.31, 30.63], [-6.54, 5.17, 30.96], [-5.72, 3.45, 28.71], [-4.49, 6.03, 28.67], [-3.68, 4.31, 26.61], [-6.54, 5.17, 26.62], [-5.75, 3.46, 24.52], [-4.5, 6.02, 24.52], [-3.68, 4.25, 22.45], [-6.54, 5.17, 22.36], [-5.63, 3.41, 20.45], [-4.14, 5.85, 20.22], [0.42, 6.04, 30.63], [-2.44, 6.9, 30.96], [-1.62, 5.17, 28.71], [-0.4, 7.76, 28.67], [0.42, 6.03, 26.61], [-2.45, 6.89, 26.62], [-1.62, 5.14, 24.54], [-0.42, 7.75, 24.53], [0.42, 5.98, 22.47], [-2.44, 6.84, 22.49], [-1.52, 5.04, 20.48], [-0.6, 7.77, 20.37], [-9.4, 6.04, 30.63], [-12.27, 6.9, 30.96], [-4.9, 12.07, 28.71], [-10.22, 7.76, 28.67], [-9.41, 6.03, 26.61], [-12.27, 6.89, 26.62], [-4.91, 12.09, 24.55], [-10.21, 7.76, 24.54], [-9.4, 6.09, 22.45], [-12.31, 6.97, 22.49], [-5.02, 12.22, 20.48], [-10.1, 7.86, 20.22], [-5.31, 7.76, 30.63], [-8.17, 8.62, 30.96], [-7.35, 6.9, 28.71], [-6.13, 9.48, 28.67], [-5.32, 7.75, 26.61], [-8.18, 8.62, 26.62], [-7.33, 6.88, 24.52], [-6.12, 9.48, 24.53], [-5.3, 7.72, 22.45], [-8.13, 8.66, 22.48], [-7.46, 6.93, 20.45], [-5.93, 9.47, 20.37]], "relaxed_positions_A": [[-0.64, 6.89, 7.44], [-5.92, 10.35, 7.44], [-4.49, 6.89, 8.53], [-2.07, 10.35, 8.52], [-6.55, 12.07, 9.66], [-6.55, 8.63, 9.65], [-2.15, 6.9, 10.52], [-4.4, 10.35, 10.52], [-5.52, 6.9, 11.76], [-1.03, 10.34, 11.76], [-0.93, 6.92, 13.91], [-5.62, 10.31, 13.91], [-4.39, 6.89, 15.17], [-2.15, 10.34, 15.17], [-6.56, 11.98, 16.04], [-6.58, 8.58, 16.04], [-2.11, 6.92, 17.07], [-4.43, 10.3, 17.06], [-5.93, 6.89, 18.29], [-0.62, 10.34, 18.29], [-7.19, 6.89, 7.44], [0.63, 3.45, 7.44], [-11.04, 6.89, 8.53], [-8.61, 10.35, 8.52], [-0.0, 5.18, 9.66], [-0.0, 1.73, 9.65], [-8.7, 6.9, 10.52], [2.15, 3.45, 10.52], [-12.07, 6.9, 11.76], [-7.58, 10.34, 11.76], [-7.49, 6.87, 13.9], [0.92, 3.46, 13.9], [-11.0, 6.86, 15.13], [-8.72, 10.32, 15.09], [0.02, 5.24, 16.04], [0.0, 1.72, 16.03], [-8.73, 6.86, 17.02], [2.09, 3.44, 16.99], [-12.3, 6.85, 18.31], [-7.5, 10.29, 18.17], [5.91, 6.89, 7.44], [-5.92, 3.45, 7.44], [2.06, 6.89, 8.53], [-2.07, 3.45, 8.52], [-6.55, 5.18, 9.66], [-0.0, 8.63, 9.65], [4.4, 6.9, 10.52], [-4.4, 3.45, 10.52], [1.03, 6.9, 11.76], [-1.03, 3.45, 11.76], [5.63, 6.87, 13.9], [-5.61, 3.46, 13.9], [2.17, 6.91, 15.09], [-2.1, 3.47, 15.13], [-6.55, 5.17, 16.05], [0.04, 8.65, 16.04], [4.47, 6.89, 17.0], [-4.36, 3.48, 17.02], [0.96, 6.93, 18.17], [-0.79, 3.48, 18.32], [-6.94, 11.21, 30.67], [3.29, 5.17, 31.0], [-8.99, 10.35, 28.75], [5.33, 6.04, 28.72], [-6.95, 11.2, 26.66], [3.28, 5.17, 26.66], [-8.98, 10.35, 24.59], [5.31, 6.04, 24.59], [-6.96, 11.25, 22.54], [3.28, 5.17, 22.53], [-8.99, 10.42, 20.45], [5.2, 6.11, 20.36], [4.52, 7.76, 30.67], [1.65, 8.62, 31.0], [2.47, 6.9, 28.75], [-2.85, 2.59, 28.72], [4.51, 7.76, 26.66], [1.65, 8.62, 26.66], [2.45, 6.89, 24.59], [-2.88, 2.59, 24.6], [4.44, 7.77, 22.54], [1.61, 8.56, 22.5], [2.46, 6.82, 20.45], [-2.95, 2.48, 20.31], [2.06, 2.59, 30.67], [-0.81, 3.45, 31.0], [0.02, 1.73, 28.75], [1.24, 4.31, 28.72], [2.05, 2.59, 26.66], [-0.81, 3.45, 26.66], [0.01, 1.72, 24.62], [1.25, 4.3, 24.59], [2.12, 2.57, 22.54], [-0.77, 3.37, 22.54], [0.03, 1.72, 20.46], [1.37, 4.24, 20.36], [-1.21, 9.48, 30.67], [-4.08, 10.34, 31.0], [-3.26, 8.62, 28.75], [-2.03, 11.21, 28.72], [-1.22, 9.48, 26.66], [-4.08, 10.34, 26.66], [-3.27, 8.62, 24.59], [-2.03, 11.21, 24.57], [-1.22, 9.51, 22.52], [-4.09, 10.39, 22.54], [-3.27, 8.62, 20.62], [-2.39, 11.38, 20.28], [-3.67, 4.31, 30.67], [-6.54, 5.17, 31.0], [-5.72, 3.45, 28.75], [-4.49, 6.04, 28.72], [-3.68, 4.31, 26.66], [-6.54, 5.17, 26.66], [-5.75, 3.46, 24.56], [-4.51, 6.02, 24.57], [-3.69, 4.26, 22.53], [-6.54, 5.17, 22.38], [-5.59, 3.39, 20.48], [-4.15, 5.86, 20.28], [0.42, 6.04, 30.67], [-2.44, 6.9, 31.0], [-1.62, 5.18, 28.75], [-0.4, 7.76, 28.72], [0.42, 6.03, 26.66], [-2.45, 6.89, 26.66], [-1.62, 5.14, 24.58], [-0.41, 7.75, 24.58], [0.42, 5.99, 22.54], [-2.44, 6.85, 22.55], [-1.55, 5.02, 20.57], [-0.61, 7.75, 20.42], [-9.4, 6.04, 30.67], [-12.27, 6.9, 31.0], [-4.9, 12.07, 28.75], [-10.22, 7.76, 28.72], [-9.41, 6.03, 26.66], [-12.27, 6.89, 26.66], [-4.91, 12.09, 24.59], [-10.2, 7.76, 24.6], [-9.39, 6.09, 22.53], [-12.31, 6.97, 22.55], [-4.99, 12.22, 20.57], [-10.14, 7.87, 20.31], [-5.31, 7.76, 30.67], [-8.17, 8.62, 31.0], [-7.35, 6.9, 28.75], [-6.13, 9.48, 28.72], [-5.32, 7.76, 26.66], [-8.18, 8.62, 26.66], [-7.34, 6.88, 24.56], [-6.12, 9.48, 24.58], [-5.32, 7.73, 22.51], [-8.14, 8.67, 22.5], [-7.5, 6.95, 20.48], [-5.93, 9.48, 20.42]], "largest_force_eV_per_A": 0.061}, "run_times": ["structure search with the learned potential PET-MAD and D3 (156 atoms): 254 s on 16 vCPUs (AMD EPYC).", "r²SCAN+rVV10 relaxation of a slab in our DFT code, 3 runs (60 to 156 atoms): 53 to 630 s each on 16 vCPUs (AMD EPYC).", "r²SCAN+rVV10 single point of a slab in our DFT code, 3 runs (60 to 156 atoms): 49 to 519 s each on 16 vCPUs (AMD EPYC)."]}